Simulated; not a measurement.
{"formula": "Rb2RhCl4F2", "space_group": "C2/m", "property": "magnetic ordering temperature, exchange couplings and magnons", "method": {"name": "r²SCAN+rVV10 fit to collinear orders' energies, with a classical Monte Carlo", "program": "The DFT code and UppASD 6.0.2", "known_error": "On insulators in our tests, it came within a quarter of the measured ordering temperature for 8 of 17, and was mostly too high."}, "notes": ["These values belong to the calculated collinear order, which may well not be the real one, and another order would have others.", "The couplings are from the energies of collinear orders, with the relaxed crystal held. 16 runs were made, in cells of up to 36 atoms. The k-meshes have 27 to 63 points.", "The Curie–Weiss temperature is much rougher than an ordering temperature, and can have the wrong sign where couplings compete.", "A coupling's neighbours are the number of such pairs that an atom of its first site has, on average.", "With the same couplings, quantum spins S would have mean-field and Curie–Weiss temperatures (S + 1)/S times as large as these classical ones.", "The remaining notes are on the crystal's structure and ground state.", "Without a U, the gap in r²SCAN+rVV10 of a compound with moments on an open d shell can be several times too narrow.", "r²SCAN+rVV10 can choose the wrong magnetic order, or give one to a crystal that really has none."], "caution": "The crystal's structure or ground state is in some doubt; see the notes after the results.", "values": {"curie_temperature_K": 2.8, "mean_field_temperature_K": 4.2, "curie_weiss_temperature_K": 4.2, "model_keeps_the_order": true, "magnon_bandwidth_meV": 4.9, "spin_wave_stiffness_meV_Å2": 6.9, "exchange_stiffness_pJ_per_m": 0.01, "mean_spins_with_what_they_induce_μB": {"Rh": 1.0}, "chief_couplings": [{"pair": "Rh–Rh", "distance_Å": 6.66, "neighbours": 4, "J_meV": 0.13}, {"pair": "Rh–Rh", "distance_Å": 6.7, "neighbours": 4, "J_meV": 0.17}, {"pair": "Rh–Rh", "distance_Å": 6.79, "neighbours": 2, "J_meV": -0.15}, {"pair": "Rh–Rh", "distance_Å": 6.89, "neighbours": 2, "J_meV": 0.09}, {"pair": "Rh–Rh", "distance_Å": 9.22, "neighbours": 2, "J_meV": -0.02}]}, "structure": {"cell": {"a": 11.46, "b": 6.794, "c": 6.889, "beta": 126.46}, "sites": [["Rb", "4i", 0.2491, 0, 0.7062], ["Rh", "2a", 0, 0, 0], ["Cl", "8j", 0.0277, 0.241, 0.791], ["F", "4i", 0.2049, 0, 0.2514]], "relaxed_in": "r²SCAN+rVV10", "starting_structure": "a calculated one from the Alexandria database"}, "ground_state": {"method": "r²SCAN+rVV10", "program": "dft", "energy_above_hull_meV_per_atom": 34, "magnetic_order": "ferromagnetic", "kind_of_order_is_decided_in_this_method": false}, "notes_on_the_results": {"notes": ["They are fitted to E = −Σ J e·e over pairs of unit vectors, so a positive J favours parallel spins. There are 5 couplings, out to 9.2 Å, which take in those of longer bonds. The fit misses the energies by 0.01 meV per spin, where those energies span 1.2 meV per spin.", "All of one atom's couplings add up to: Rh +1.08 meV.", "In the model this order is stable against every small turn, so no spiral, canting or other order lies lower.", "The magnons are from linear spin-wave theory without anisotropy. Their stiffness is the geometric mean of three principal values that run from 0.62 to 26 meV Å².", "The remaining notes are on the crystal's structure and ground state.", "The magnetic order is undecided, since the lowest states are too close to rank with confidence.", "The gap depends on the order: in r²SCAN+rVV10 and on the same k-points, another state, with opposed spins and no net moment, has a gap that is 0.12 eV wider.", "The ground state leaves out spin–orbit coupling, which is strong on Rh, and can change or remove the moments, and with them the order and any gap."]}, "run_times": {"this_property": ["r²SCAN+rVV10 single point, 16 runs (spin-polarised): from 7 s (18 atoms, 63 k-points) to 40 s (36 atoms, 36 k-points) on 16 vCPUs, summing to 5.4 min.", "UppASD, classical Heisenberg Monte Carlo temperature scan with the model's ground state and spin waves (1 spin and 7 couplings per cell, supercells of some thousands of spins): 17 s on 16 vCPUs (AMD EPYC).", "Together these used 91 vCPU-minutes."]}}